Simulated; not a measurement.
{"formula": "Mg2AgAu3", "space_group": "C2/m", "property": "orbital make-up of the electronic states", "method": {"name": "r²SCAN, with Löwdin's projections of the states", "program": "our DFT code", "known_error": "In our tests on 61 crystals, our DFT code and VASP agreed within 0.05 eV on a centre and 1 point on a share nine times in ten, but another choice of orbitals often changes a share by 10 to 60% of itself, and typically moves a centre by 0.1 eV, or by 0.3 for an early metal's d and 0.7 for a metal's p."}, "notes": ["Our DFT code projects the states on free atoms' orbitals, made orthogonal by Löwdin's method, and our own script averages over energy, so counts and shares are approximate.", "A shell's centre is the mean energy of the middle 80% of its filled states, over all its element's atoms, and its marks are the means around their 10% and 90% points. Its count includes its share of the bonds, so a formally empty shell has one too.", "Energies are from the Fermi level, and states are counted down to −12 eV. A shell may have gaps between its marks, so its centre is a mean and needn't be a level. Weight in a distant band can pull a mark far out, and the centre too.", "Densities of states are of both spins, and are converged to about 5%, except beside narrow peaks and in dips. Those at the Fermi level are averaged over about 0.1 eV, so beside a steep edge they take in its tail.", "These states are calculated without spin–orbit coupling, which would split Au 5d."], "caution": "Some of these results are doubtful; see the notes after them.", "structure": {"cell": {"a": 14.926, "b": 4.066, "c": 8.43, "beta": 124.29}, "sites": [["Mg", "4i", 0.0819, 0, 0.4252], ["Mg", "4i", 0.2529, 0, 0.8623], ["Ag", "4i", 0.4181, 0, 0.2987], ["Au", "4i", 0.0993, 0, 0.9588], ["Au", "4i", 0.2609, 0, 0.3835], ["Au", "4i", 0.4208, 0, 0.8012]], "relaxed_in": "r²SCAN", "starting_structure": "a calculated one from the Alexandria database"}, "values": {"filled_shells": {"Ag 4d": {"electrons_per_atom": 9.9, "centre_eV": -5.18, "lower_mark_eV": -6.2, "upper_mark_eV": -3.7}, "Au 5d": {"electrons_per_atom": 9.8, "centre_eV": -4.73, "lower_mark_eV": -6.3, "upper_mark_eV": -3.2}}, "states_at_the_fermi_level_per_eV_per_atom": 0.24, "mean_states_per_eV_per_atom_in_ranges_from_the_fermi_level": {"−1.5 to 0 eV": 0.27, "−0.3 to 0 eV": 0.27, "0 to 0.3 eV": 0.24, "0 to 1.5 eV": 0.24}, "shares_at_the_fermi_level_percent": {"Au 5d": 10, "Ag 4d": 2, "the rest": 88}, "states_at_the_fermi_level_per_eV_per_atom_of_its_element": {"Ag 4d": 0.03, "Au 5d": 0.049}}, "ground_state": {"method": "r²SCAN", "program": "our DFT code", "energy_above_hull_meV_per_atom": 74, "magnetic_order": "none"}, "notes_on_the_results": {"notes": ["Within 1.5 eV of the Fermi level the density of states, per eV and atom and averaged over about 0.1 eV, is highest (0.29) at −1.10 eV. Within 1.5 eV of the Fermi level it is lowest (0.23) at +0.30 eV.", "The rest of the states lies in shells that aren't named, such as most elements' outer s, or in no orbital, as between the atoms. At the Fermi level it is so large that the named shells are a poor description. Most metals' empty p shells aren't projected on, so their neighbours' counts and shares take in part of that weight.", "The remaining notes are on the crystal's structure and ground state.", "Another structure of this formula, one from Alexandria in space group P4/mmm, lies 64 meV per atom below the crystal."]}, "run_times": {"this_property": ["Our DFT code, r²SCAN single point with density of states (12 atoms, 10×10×10 k-mesh, 18×18×18 k-mesh for the density of states): 3.2 min on 16 vCPUs (AMD EPYC)."]}}